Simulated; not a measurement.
{"formula": "Rb4AuO", "space_group": "Cmcm", "property": "electric field gradients and quadrupole couplings", "method": {"name": "r²SCAN+rVV10", "program": "dft", "known_error": "These runs use's own PAW data, which differ from the ground state's."}, "notes": ["The gradients are for atoms at rest. Vzz is the tensor's principal value of largest size. A coupling is the size of eQVzz/h, for the isotope's tabulated quadrupole moment Q (Stone, IAEA, INDC(NDS)-0833, 2021). A site's number counts its element's sites in the structure's order.", "Spin–orbit coupling is left out, which can move the gradients at and beside Au. In our tests it moved some heavy elements' by next to nothing, and Bi's in Bi₂Se₃ by over half."], "caution": "Some of these results are doubtful; see the notes after them.", "structure": {"cell": {"a": 5.386, "b": 23.783, "c": 7.639}, "sites": [["Rb", "4a", 0, 0, 0], ["Rb", "4c", 0, 0.4269, 0.25], ["Rb", "8f", 0, 0.1603, 0.0053], ["Au", "4c", 0, 0.5773, 0.25], ["O", "4c", 0, 0.9118, 0.25]], "relaxed_in": "r²SCAN+rVV10", "starting_structure": "a calculated one from the Alexandria database"}, "values": {"sites": {"Rb1": {"Vzz_1e21_V_per_m2": -15.0, "asymmetry": 0.0, "isotope": "87Rb", "quadrupole_coupling_size_MHz": 48.3, "highest_NQR_line_MHz": 24.2}, "Rb2": {"Vzz_1e21_V_per_m2": -18.3, "asymmetry": 0.03, "isotope": "87Rb", "quadrupole_coupling_size_MHz": 59.1, "highest_NQR_line_MHz": 29.6}, "Rb3": {"Vzz_1e21_V_per_m2": -8.79, "asymmetry": 0.12, "isotope": "87Rb", "quadrupole_coupling_size_MHz": 28.4, "highest_NQR_line_MHz": 14.2}, "Au": {"Vzz_1e21_V_per_m2": 2.33, "asymmetry": 0.95, "Vzz_axis": "along c (towards a neighbouring Rb)", "isotope": "197Au", "quadrupole_coupling_size_MHz": 30.8, "highest_NQR_line_MHz": 17.6}, "O": {"Vzz_1e21_V_per_m2": -0.57, "asymmetry": 0.28, "isotope": "17O", "quadrupole_coupling_size_MHz": 0.354, "highest_NQR_line_MHz": 0.105}}}, "ground_state": {"method": "r²SCAN+rVV10", "program": "dft", "energy_above_hull_meV_per_atom": 18, "magnetic_order": "none"}, "notes_on_the_results": {"notes": ["At Au, a coarser mesh of k-points changes the gradient by 7%.", "By Löwdin's projections in the DFT code, Au's d orbitals hold 9.95 electrons, and dxy + dx²−y² − (dxz + dyz)/2 − dz² is 0.00, with z along the axis of Vzz. These counts move charge from anions to cations, so they compare only between sites with like neighbours, and to about 0.03 electron. A positive imbalance makes Vzz more positive, but uneven p orbitals, which aren't counted, often outweigh it.", "The gradient at Au is less sure than the known error says. Those of linear gold(I) were 11 to 38% too small, and those of square-planar gold(III) up to 1.9 mm/s off, most of all where the measured one is near zero.", "At Rb1, Rb2, Rb3 and O, a coarser mesh of k-points may change the gradient by up to a quarter, or by 0.04 × 10²¹ V/m² where it is small.", "Where the asymmetry is near 1, Vzz's sign and axis say little.", "The remaining notes are on the crystal's structure and ground state.", "The crystal's relaxation began in space group Cmc2_1 with 12 atoms in the primitive cell, and ended within 0.03 Å of the higher symmetry of space group Cmcm."]}, "run_times": {"this_property": ["r²SCAN+rVV10 single point with electric field gradients (12 atoms, 450 k-points): 2.7 min on 4 vCPUs (Intel Xeon).", "r²SCAN+rVV10 single point with electric field gradients on a coarser k-mesh as a check (12 atoms, 216 k-points): 48 s on 4 vCPUs (Intel Xeon).", "r²SCAN+rVV10 single point (12 atoms, 216 k-points): 32 s on 16 vCPUs (Intel Xeon).", "Together these used 23 vCPU-minutes."]}}